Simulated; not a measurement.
{"material": "amorphous Sc₀.₈Si₀.₂O₁.₆ on Ge", "family": "amorphous insulators on silicon, germanium and other cubic channels", "design": {"channel": "Ge", "host": "Sc", "guest": "Si", "share": 0.2, "nitrogen": 0}, "what": "one periodic stack of amorphous Sc₀.₈Si₀.₂O₁.₆ and Ge(001), with two interfaces", "formula": "Sc40Ge88O96Si10", "method": "A stack is periodic, with two abrupt interfaces on Ge(001), and has no native oxide, interlayer, hydrogen or fixed charge. The insulator has just enough extra anions to take the electrons of the faces' cut bonds. The insulator was melted and quenched between the faces by the learned potential PET-MAD, with every mass set to 25 u, under restraints that keep the channel whole, its back bonds free of anions, the anions apart and the film unpolarised. Then r²SCAN relaxed it for up to about eight steps at one k-point, with the channel's inner planes held, and lined up the two sides by the potentials at their atoms. The insulator's edges are medians over 6 cells of the glass alone, which PET-MAD quenched and r²SCAN relaxed. They are from PBE0 with 1/ε∞ of exact exchange, in one snapshot of PET-MAD's zero-point and 300 K vibrations. The channel's edges are HSE06's at r²SCAN's lattice, with the valence edge raised as spin–orbit coupling raises r²SCAN's. The code is our DFT code, but for the channel's lattice and spin–orbit shift and the glass's ε∞, which are VASP's.", "check_against_measurements": {"summary": "This method failed its check, against internal photoemission from one group on 12 channels and photoemission from seven groups on silicon. Between channels, a change in the insulator's conduction edge over the channel's valence edge was 0.68 eV off (root mean square), where 0.5 was allowed and predicting no change gives 0.70. A change of insulator was 0.69 eV off for electrons, against 0.64, and 0.87 for holes, against 0.92. Without silica, both were about twice as far off as predicting no change. Against internal photoemission, the conduction edges of insulators other than silica lay 0.5 eV too low on silicon, on average, and 0.5 eV too high on germanium. Barriers for holes were 0.7 eV too high on average, and Al₂O₃'s and HfO₂'s on silicon 0.9 to 2.3 eV too high. Nine of the alloy channels weren't compared, SiGe among them. The channel's gap, which the barrier for electrons subtracts, is unchecked, as are the density, the permittivity and the bonds.", "properties": {}}, "caveats": ["The potential feels no long-range field, and it sets where the ions near the interface end up, and so the interface's dipole. Melting eight pairs again in r²SCAN moved their mean barriers by up to 0.7 eV, and the standard errors leave that out.", "A stack has a gap if r²SCAN gives it over 0.3 eV at its one k-point. The others are averaged in, and the mean is unsound if they are the majority.", "By our own rule, a cell is partly crystallised if its cations' strongest Bragg peak is over half a perfect crystal's. Glassy ones have 0.15 to 0.4 of it, and some lie between.", "The hybrid's gaps of these glasses can miss those of real films by about 2 eV either way. Silica's is 9.9 eV against a measured 8.9 (Afanas'ev and Stesmans, 2000)."], "this_stack": {"electron_barrier_ev": 3.007, "hole_barrier_ev": 2.861, "r2scan_gap_at_one_k_point_ev": 0.783}, "mean_of_all_stacks": {"electron_barrier_ev": 3.012, "hole_barrier_ev": 2.857, "percent_with_a_gap": 80.0}, "partly_crystallised": false, "strongest_bragg_peak_of_the_cations": 0.208, "mean_atom_of_the_channel_faces": {"bonds_to_insulator_anions": 2.062, "bonds_to_insulator_cations": 0.0, "bonds_along_the_face": 0.0, "share_with_under_four_bonds": 0.0}, "largest_force_left_ev_angstrom": 0.16, "quench_ps": 13.8, "structure_from_learned_potential": {"lattice_angstrom": [[11.361, 0.0, 0.0], [0.0, 11.361, 0.0], [0.0, 0.0, 31.366]], "sites_fractional": [["Ge", 0.0634, 0.0372, 0.4523], ["Ge", 0.2708, 0.2513, 0.449], ["Ge", 0.0261, 0.5282, 0.4639], ["Ge", 0.2389, 0.7442, 0.4538], ["Ge", 0.5416, 0.0216, 0.4521], ["Ge", 0.7602, 0.2297, 0.4577], ["Ge", 0.4748, 0.4613, 0.4651], ["Ge", 0.7609, 0.7622, 0.4483], ["Ge", 0.1286, 0.3836, 0.4132], ["Ge", 0.3945, 0.1252, 0.4062], ["Ge", 0.1395, 0.8799, 0.4055], ["Ge", 0.3842, 0.6198, 0.4148], ["Ge", 0.6326, 0.3727, 0.4156], ["Ge", 0.8945, 0.1283, 0.4093], ["Ge", 0.6356, 0.8813, 0.4036], ["Ge", 0.8859, 0.6221, 0.411], ["Ge", 0.0081, 0.2592, 0.364], ["Ge", 0.2608, 0.0058, 0.3616], ["Ge", 0.0024, 0.753, 0.3636], ["Ge", 0.2543, 0.5046, 0.3654], ["Ge", 0.5109, 0.2582, 0.3632], ["Ge", 0.762, 0.0073, 0.3619], ["Ge", 0.5016, 0.7496, 0.3649], ["Ge", 0.7525, 0.5005, 0.3664], ["Ge", 0.125, 0.125, 0.3169], ["Ge", 0.375, 0.375, 0.3169], ["Ge", 0.125, 0.625, 0.3169], ["Ge", 0.375, 0.875, 0.3169], ["Ge", 0.625, 0.125, 0.3169], ["Ge", 0.875, 0.375, 0.3169], ["Ge", 0.625, 0.625, 0.3169], ["Ge", 0.875, 0.875, 0.3169], ["Ge", 0.0, 0.0, 0.2717], ["Ge", 0.25, 0.25, 0.2717], ["Ge", 0.0, 0.5, 0.2717], ["Ge", 0.25, 0.75, 0.2717], ["Ge", 0.5, 0.0, 0.2717], ["Ge", 0.75, 0.25, 0.2717], ["Ge", 0.5, 0.5, 0.2717], ["Ge", 0.75, 0.75, 0.2717], ["Ge", 0.125, 0.375, 0.2264], ["Ge", 0.375, 0.125, 0.2264], ["Ge", 0.125, 0.875, 0.2264], ["Ge", 0.375, 0.625, 0.2264], ["Ge", 0.625, 0.375, 0.2264], ["Ge", 0.875, 0.125, 0.2264], ["Ge", 0.625, 0.875, 0.2264], ["Ge", 0.875, 0.625, 0.2264], ["Ge", 0.0, 0.25, 0.1811], ["Ge", 0.25, 0.0, 0.1811], ["Ge", 0.0, 0.75, 0.1811], ["Ge", 0.25, 0.5, 0.1811], ["Ge", 0.5, 0.25, 0.1811], ["Ge", 0.75, 0.0, 0.1811], ["Ge", 0.5, 0.75, 0.1811], ["Ge", 0.75, 0.5, 0.1811], ["Ge", 0.125, 0.125, 0.1358], ["Ge", 0.375, 0.375, 0.1358], ["Ge", 0.125, 0.625, 0.1358], ["Ge", 0.375, 0.875, 0.1358], ["Ge", 0.625, 0.125, 0.1358], ["Ge", 0.875, 0.375, 0.1358], ["Ge", 0.625, 0.625, 0.1358], ["Ge", 0.875, 0.875, 0.1358], ["Ge", 0.9935, 0.011, 0.089], ["Ge", 0.2436, 0.2547, 0.0875], ["Ge", 0.9989, 0.503, 0.086], ["Ge", 0.2507, 0.7463, 0.0911], ["Ge", 0.5017, 0.004, 0.0898], ["Ge", 0.7522, 0.2498, 0.087], ["Ge", 0.5106, 0.4953, 0.0887], ["Ge", 0.7443, 0.7526, 0.0896], ["Ge", 0.1197, 0.3772, 0.0362], ["Ge", 0.3835, 0.1352, 0.045], ["Ge", 0.1249, 0.8799, 0.0506], ["Ge", 0.38, 0.6209, 0.0471], ["Ge", 0.6415, 0.3801, 0.0382], ["Ge", 0.8837, 0.144, 0.0363], ["Ge", 0.6275, 0.8829, 0.043], ["Ge", 0.8701, 0.6387, 0.0415], ["Ge", 0.9778, 0.2911, 0.9739], ["Ge", 0.268, 0.9844, 0.0081], ["Ge", 0.9873, 0.7855, 0.0018], ["Ge", 0.2766, 0.4941, 0.996], ["Ge", 0.4839, 0.2787, 0.9962], ["Ge", 0.768, 0.992, 0.9952], ["Ge", 0.4794, 0.7675, 0.0024], ["Ge", 0.78, 0.5021, 0.9874], ["O", 0.0152, 0.8073, 0.7277], ["O", 0.296, 0.1497, 0.899], ["O", 0.9159, 0.3916, 0.6743], ["O", 0.5112, 0.7292, 0.9484], ["O", 0.8327, 0.0748, 0.8616], ["Sc", 0.0082, 0.5531, 0.6623], ["O", 0.2754, 0.3544, 0.8068], ["O", 0.1651, 0.635, 0.6779], ["O", 0.6387, 0.289, 0.8753], ["O", 0.3757, 0.7677, 0.646], ["O", 0.0419, 0.9752, 0.5056], ["Sc", 0.4706, 0.3693, 0.5664], ["O", 0.3374, 0.0572, 0.6492], ["Sc", 0.762, 0.4641, 0.7075], ["O", 0.6183, 0.8304, 0.6637], ["O", 0.2409, 0.6027, 0.7834], ["Sc", 0.8606, 0.457, 0.8029], ["O", 0.2147, 0.6913, 0.5725], ["O", 0.6596, 0.8386, 0.5696], ["Sc", 0.3451, 0.7839, 0.9218], ["O", 0.7815, 0.8015, 0.9029], ["O", 0.4986, 0.0135, 0.5919], ["O", 0.2956, 0.3094, 0.658], ["Sc", 0.8571, 0.7224, 0.7485], ["Sc", 0.3464, 0.2055, 0.7837], ["O", 0.9373, 0.6415, 0.7977], ["Si", 0.6472, 0.5518, 0.6104], ["O", 0.9418, 0.7916, 0.5484], ["O", 0.9011, 0.9056, 0.9779], ["O", 0.5225, 0.2197, 0.9477], ["O", 0.8352, 0.0018, 0.5402], ["O", 0.9324, 0.4534, 0.9618], ["O", 0.4041, 0.8558, 0.8146], ["Sc", 0.1784, 0.9852, 0.7549], ["O", 0.5231, 0.5456, 0.8101], ["Sc", 0.2149, 0.1688, 0.681], ["Si", 0.5902, 0.5776, 0.7661], ["Sc", 0.875, 0.1781, 0.5566], ["O", 0.5321, 0.6396, 0.6059], ["O", 0.7281, 0.1023, 0.7836], ["O", 0.3765, 0.3836, 0.9771], ["Sc", 0.5104, 0.8366, 0.6096], ["Sc", 0.8785, 0.9416, 0.9084], ["O", 0.9947, 0.5096, 0.5174], ["O", 0.6647, 0.7002, 0.4847], ["O", 0.3438, 0.854, 0.986], ["O", 0.8406, 0.8968, 0.6451], ["O", 0.0629, 0.1812, 0.5634], ["Sc", 0.8231, 0.7668, 0.5968], ["Sc", 0.3461, 0.5153, 0.83], ["O", 0.0986, 0.2394, 0.8425], ["Si", 0.9407, 0.255, 0.6611], ["O", 0.9047, 0.1558, 0.6978], ["O", 0.6833, 0.0622, 0.6718], ["Sc", 0.2883, 0.5906, 0.629], ["Sc", 0.7718, 0.3789, 0.8983], ["O", 0.4669, 0.1687, 0.8371], ["O", 0.7319, 0.6145, 0.5751], ["O", 0.8757, 0.3368, 0.8505], ["Sc", 0.6113, 0.8658, 0.9072], ["O", 0.6827, 0.5719, 0.6597], ["O", 0.0788, 0.2436, 0.649], ["O", 0.8886, 0.5993, 0.7059], ["O", 0.8642, 0.8649, 0.4717], ["O", 0.0991, 0.2522, 0.936], ["Sc", 0.7493, 0.1976, 0.7298], ["O", 0.0135, 0.0049, 0.7827], ["Si", 0.2857, 0.8038, 0.5517], ["Sc", 0.2584, 0.8957, 0.6593], ["O", 0.7342, 0.572, 0.7671], ["Si", 0.4106, 0.1169, 0.6094], ["Sc", 0.0515, 0.614, 0.5651], ["Sc", 0.8508, 0.7112, 0.8536], ["Sc", 0.0721, 0.5686, 0.9278], ["Sc", 0.6741, 0.2072, 0.6304], ["O", 0.656, 0.118, 0.4746], ["O", 0.1889, 0.0478, 0.9659], ["O", 0.4264, 0.7781, 0.5537], ["Sc", 0.6391, 0.0106, 0.5441], ["O", 0.6144, 0.4169, 0.5992], ["O", 0.7997, 0.3486, 0.7563], ["O", 0.7143, 0.9957, 0.9422], ["O", 0.4439, 0.2616, 0.7373], ["O", 0.3724, 0.3394, 0.482], ["O", 0.2678, 0.8554, 0.7212], ["Sc", 0.1031, 0.964, 0.8417], ["O", 0.2574, 0.8272, 0.5009], ["O", 0.6653, 0.307, 0.685], ["O", 0.8696, 0.2496, 0.9334], ["O", 0.4414, 0.9198, 0.9096], ["O", 0.316, 0.1751, 0.5746], ["O", 0.2409, 0.5785, 0.9505], ["O", 0.5824, 0.731, 0.863], ["Sc", 0.4607, 0.2811, 0.8926], ["Sc", 0.1767, 0.7126, 0.7357], ["Sc", 0.9575, 0.203, 0.8768], ["O", 0.5146, 0.5019, 0.5176], ["O", 0.3133, 0.6789, 0.8619], ["O", 0.947, 0.6517, 0.6148], ["Sc", 0.1969, 0.3306, 0.6056], ["O", 0.066, 0.0554, 0.8977], ["O", 0.5072, 0.9697, 0.502], ["Sc", 0.5911, 0.5615, 0.8749], ["O", 0.9505, 0.8773, 0.8533], ["O", 0.2434, 0.8818, 0.8749], ["O", 0.7887, 0.9019, 0.7223], ["O", 0.5553, 0.7115, 0.7504], ["Sc", 0.4682, 0.3579, 0.6881], ["O", 0.7664, 0.8127, 0.8026], ["O", 0.2246, 0.149, 0.7413], ["O", 0.1733, 0.4724, 0.8629], ["O", 0.4464, 0.4532, 0.8803], ["O", 0.1344, 0.6411, 0.4727], ["O", 0.5993, 0.9672, 0.8496], ["O", 0.2405, 0.9222, 0.5775], ["O", 0.0021, 0.6355, 0.8775], ["O", 0.1168, 0.4902, 0.6096], ["O", 0.6986, 0.5067, 0.9397], ["Si", 0.1415, 0.3662, 0.8277], ["Si", 0.7219, 0.9241, 0.6759], ["Sc", 0.5823, 0.8208, 0.8094], ["O", 0.8573, 0.2287, 0.6195], ["Sc", 0.8494, 0.9739, 0.8049], ["O", 0.8458, 0.2629, 0.5018], ["Sc", 0.0945, 0.6065, 0.823], ["O", 0.4066, 0.5301, 0.6699], ["O", 0.0456, 0.4383, 0.7985], ["O", 0.2568, 0.0401, 0.8115], ["O", 0.183, 0.1339, 0.4773], ["O", 0.3339, 0.4416, 0.5862], ["Sc", 0.1807, 0.0764, 0.5451], ["Sc", 0.9567, 0.9515, 0.6973], ["Si", 0.918, 0.9033, 0.5178], ["Sc", 0.656, 0.1361, 0.8406], ["Si", 0.2861, 0.7966, 0.8334], ["Sc", 0.5229, 0.6532, 0.6829], ["O", 0.4926, 0.2309, 0.6217], ["O", 0.7587, 0.5363, 0.8562], ["O", 0.5619, 0.4957, 0.7251], ["O", 0.1208, 0.0006, 0.6828], ["Sc", 0.5842, 0.6828, 0.5388], ["O", 0.1665, 0.8072, 0.8043], ["O", 0.0435, 0.7185, 0.9569], ["Sc", 0.3877, 0.0157, 0.8586], ["Si", 0.1731, 0.1292, 0.9238], ["O", 0.6903, 0.1622, 0.5684]]}, "structure_after_r2scan": {"lattice_angstrom": [[11.361, 0.0, 0.0], [0.0, 11.361, 0.0], [0.0, 0.0, 31.366]], "sites_fractional": [["Ge", 0.0512, 0.0324, 0.4521], ["Ge", 0.2605, 0.2445, 0.4484], ["Ge", 0.0168, 0.5228, 0.4609], ["Ge", 0.2276, 0.7396, 0.4532], ["Ge", 0.5303, 0.0146, 0.4506], ["Ge", 0.7474, 0.2221, 0.4572], ["Ge", 0.4627, 0.4544, 0.4639], ["Ge", 0.7474, 0.7549, 0.4474], ["Ge", 0.122, 0.3788, 0.4125], ["Ge", 0.3862, 0.1212, 0.4059], ["Ge", 0.1316, 0.8775, 0.4056], ["Ge", 0.3769, 0.6174, 0.4155], ["Ge", 0.6245, 0.3681, 0.416], ["Ge", 0.8862, 0.1269, 0.4093], ["Ge", 0.6282, 0.8774, 0.4028], ["Ge", 0.8768, 0.6193, 0.4105], ["Ge", 0.0034, 0.2546, 0.3632], ["Ge", 0.2552, 0.0012, 0.3611], ["Ge", 0.9971, 0.7495, 0.3633], ["Ge", 0.2503, 0.5015, 0.365], ["Ge", 0.5058, 0.254, 0.3629], ["Ge", 0.7578, 0.0032, 0.3615], ["Ge", 0.4969, 0.7453, 0.3639], ["Ge", 0.7471, 0.4964, 0.3655], ["Ge", 0.125, 0.125, 0.3169], ["Ge", 0.375, 0.375, 0.3169], ["Ge", 0.125, 0.625, 0.3169], ["Ge", 0.375, 0.875, 0.3169], ["Ge", 0.625, 0.125, 0.3169], ["Ge", 0.875, 0.375, 0.3169], ["Ge", 0.625, 0.625, 0.3169], ["Ge", 0.875, 0.875, 0.3169], ["Ge", 0.0, 0.0, 0.2717], ["Ge", 0.25, 0.25, 0.2717], ["Ge", 0.0, 0.5, 0.2717], ["Ge", 0.25, 0.75, 0.2717], ["Ge", 0.5, 0.0, 0.2717], ["Ge", 0.75, 0.25, 0.2717], ["Ge", 0.5, 0.5, 0.2717], ["Ge", 0.75, 0.75, 0.2717], ["Ge", 0.125, 0.375, 0.2264], ["Ge", 0.375, 0.125, 0.2264], ["Ge", 0.125, 0.875, 0.2264], ["Ge", 0.375, 0.625, 0.2264], ["Ge", 0.625, 0.375, 0.2264], ["Ge", 0.875, 0.125, 0.2264], ["Ge", 0.625, 0.875, 0.2264], ["Ge", 0.875, 0.625, 0.2264], ["Ge", 0.0, 0.25, 0.1811], ["Ge", 0.25, 0.0, 0.1811], ["Ge", 0.0, 0.75, 0.1811], ["Ge", 0.25, 0.5, 0.1811], ["Ge", 0.5, 0.25, 0.1811], ["Ge", 0.75, 0.0, 0.1811], ["Ge", 0.5, 0.75, 0.1811], ["Ge", 0.75, 0.5, 0.1811], ["Ge", 0.125, 0.125, 0.1358], ["Ge", 0.375, 0.375, 0.1358], ["Ge", 0.125, 0.625, 0.1358], ["Ge", 0.375, 0.875, 0.1358], ["Ge", 0.625, 0.125, 0.1358], ["Ge", 0.875, 0.375, 0.1358], ["Ge", 0.625, 0.625, 0.1358], ["Ge", 0.875, 0.875, 0.1358], ["Ge", 0.9918, 0.0102, 0.0892], ["Ge", 0.2415, 0.2549, 0.0878], ["Ge", 0.9989, 0.5018, 0.0871], ["Ge", 0.2484, 0.748, 0.0922], ["Ge", 0.4993, 0.0045, 0.0902], ["Ge", 0.7504, 0.2482, 0.0877], ["Ge", 0.5092, 0.4959, 0.0892], ["Ge", 0.7435, 0.7513, 0.0899], ["Ge", 0.1152, 0.3761, 0.0367], ["Ge", 0.3766, 0.1322, 0.0448], ["Ge", 0.1193, 0.8759, 0.0508], ["Ge", 0.3747, 0.6205, 0.0487], ["Ge", 0.6359, 0.3748, 0.039], ["Ge", 0.875, 0.137, 0.0357], ["Ge", 0.6199, 0.8771, 0.0438], ["Ge", 0.8702, 0.6347, 0.043], ["Ge", 0.9723, 0.2825, 0.9768], ["Ge", 0.2612, 0.9788, 0.0087], ["Ge", 0.9831, 0.7795, 0.0018], ["Ge", 0.2691, 0.4968, 0.9982], ["Ge", 0.4738, 0.2773, 0.9969], ["Ge", 0.7579, 0.9827, 0.9966], ["Ge", 0.4716, 0.7627, 0.0033], ["Ge", 0.783, 0.4933, 0.9905], ["O", 0.9908, 0.7989, 0.7287], ["O", 0.2774, 0.1337, 0.8986], ["O", 0.8894, 0.3774, 0.6738], ["O", 0.4967, 0.7206, 0.9494], ["O", 0.8086, 0.0581, 0.8643], ["Sc", 0.9808, 0.5398, 0.661], ["O", 0.248, 0.3385, 0.8076], ["O", 0.1376, 0.6215, 0.6773], ["O", 0.6141, 0.2741, 0.8764], ["O", 0.3509, 0.7538, 0.6453], ["O", 0.0231, 0.9719, 0.5054], ["Sc", 0.4443, 0.3598, 0.5639], ["O", 0.3147, 0.0442, 0.6492], ["Sc", 0.7366, 0.4491, 0.7064], ["O", 0.5921, 0.8159, 0.6627], ["O", 0.2116, 0.5861, 0.783], ["Sc", 0.8339, 0.4394, 0.8029], ["O", 0.1905, 0.6795, 0.5718], ["O", 0.6362, 0.8265, 0.5689], ["Sc", 0.3244, 0.7685, 0.924], ["O", 0.7602, 0.7859, 0.9044], ["O", 0.4773, 0.0022, 0.5918], ["O", 0.2696, 0.294, 0.6569], ["Sc", 0.8327, 0.7101, 0.7485], ["Sc", 0.3204, 0.1899, 0.7831], ["O", 0.9113, 0.6274, 0.7983], ["Si", 0.6241, 0.5394, 0.6085], ["O", 0.9228, 0.7826, 0.5468], ["O", 0.8901, 0.8965, 0.9797], ["O", 0.4985, 0.2133, 0.9481], ["O", 0.8161, 0.9906, 0.5405], ["O", 0.9376, 0.449, 0.9683], ["O", 0.3819, 0.8404, 0.8155], ["Sc", 0.1509, 0.9687, 0.7563], ["O", 0.4953, 0.5325, 0.8069], ["Sc", 0.1903, 0.1542, 0.6813], ["Si", 0.5658, 0.566, 0.7634], ["Sc", 0.854, 0.1667, 0.5567], ["O", 0.5108, 0.6298, 0.6049], ["O", 0.708, 0.0867, 0.7842], ["O", 0.3711, 0.3885, 0.9805], ["Sc", 0.4857, 0.8235, 0.6082], ["Sc", 0.86, 0.9239, 0.9105], ["O", 0.9799, 0.5025, 0.5141], ["O", 0.6493, 0.6958, 0.4842], ["O", 0.3361, 0.8469, 0.9883], ["O", 0.8143, 0.8827, 0.6433], ["O", 0.0484, 0.1751, 0.5643], ["Sc", 0.7998, 0.755, 0.594], ["Sc", 0.3183, 0.501, 0.828], ["O", 0.0757, 0.2296, 0.8479], ["Si", 0.9158, 0.2406, 0.6613], ["O", 0.8805, 0.141, 0.6979], ["O", 0.6585, 0.0464, 0.6718], ["Sc", 0.2594, 0.5749, 0.628], ["Sc", 0.7473, 0.3664, 0.8989], ["O", 0.4453, 0.1538, 0.8359], ["O", 0.7088, 0.6015, 0.573], ["O", 0.8439, 0.3151, 0.8497], ["Sc", 0.5912, 0.8513, 0.9075], ["O", 0.6609, 0.557, 0.6578], ["O", 0.0541, 0.2306, 0.6498], ["O", 0.865, 0.5859, 0.7062], ["O", 0.8488, 0.8604, 0.4704], ["O", 0.0935, 0.2374, 0.9414], ["Sc", 0.7245, 0.1818, 0.7297], ["O", 0.9931, 0.9925, 0.7875], ["Si", 0.2615, 0.7926, 0.5516], ["Sc", 0.2342, 0.8829, 0.6585], ["O", 0.7088, 0.5576, 0.7669], ["Si", 0.3887, 0.1047, 0.6096], ["Sc", 0.0285, 0.6011, 0.564], ["Sc", 0.8243, 0.6953, 0.8546], ["Sc", 0.0603, 0.561, 0.9287], ["Sc", 0.6507, 0.1906, 0.6302], ["O", 0.6437, 0.1099, 0.4731], ["O", 0.1779, 0.0263, 0.9651], ["O", 0.4021, 0.7661, 0.5526], ["Sc", 0.6193, 0.9983, 0.5436], ["O", 0.5864, 0.4058, 0.5974], ["O", 0.7748, 0.3336, 0.7558], ["O", 0.7003, 0.9817, 0.9442], ["O", 0.4133, 0.2481, 0.7355], ["O", 0.3623, 0.3312, 0.4818], ["O", 0.2399, 0.8412, 0.7208], ["Sc", 0.0824, 0.9483, 0.844], ["O", 0.232, 0.8222, 0.5014], ["O", 0.6425, 0.291, 0.6846], ["O", 0.8611, 0.2532, 0.9353], ["O", 0.4206, 0.9037, 0.9095], ["O", 0.2966, 0.1619, 0.5741], ["O", 0.2319, 0.5805, 0.9522], ["O", 0.5647, 0.7177, 0.8616], ["Sc", 0.437, 0.266, 0.8915], ["Sc", 0.149, 0.6985, 0.7351], ["Sc", 0.9307, 0.1886, 0.8785], ["O", 0.4945, 0.4965, 0.5171], ["O", 0.2946, 0.6626, 0.8623], ["O", 0.9225, 0.6405, 0.6135], ["Sc", 0.1688, 0.314, 0.6043], ["O", 0.0451, 0.0442, 0.8998], ["O", 0.4926, 0.9603, 0.5001], ["Sc", 0.5616, 0.5461, 0.8685], ["O", 0.9298, 0.8602, 0.8553], ["O", 0.2225, 0.8647, 0.8765], ["O", 0.7645, 0.8844, 0.7207], ["O", 0.5333, 0.7005, 0.7489], ["Sc", 0.4398, 0.3418, 0.6851], ["O", 0.7448, 0.7998, 0.8031], ["O", 0.1964, 0.1318, 0.7418], ["O", 0.1517, 0.4619, 0.864], ["O", 0.4219, 0.4368, 0.8778], ["O", 0.1271, 0.6315, 0.4704], ["O", 0.5768, 0.9537, 0.85], ["O", 0.2185, 0.9097, 0.5786], ["O", 0.9752, 0.6164, 0.8792], ["O", 0.0916, 0.4774, 0.609], ["O", 0.7021, 0.4923, 0.9436], ["Si", 0.117, 0.3534, 0.8303], ["Si", 0.6964, 0.9081, 0.6748], ["Sc", 0.5608, 0.8103, 0.8086], ["O", 0.8342, 0.2119, 0.6197], ["Sc", 0.8291, 0.96, 0.8076], ["O", 0.828, 0.2527, 0.5026], ["Sc", 0.0663, 0.5936, 0.8237], ["O", 0.3815, 0.5156, 0.6673], ["O", 0.0185, 0.4227, 0.8016], ["O", 0.2343, 0.0239, 0.8121], ["O", 0.17, 0.1282, 0.4771], ["O", 0.3064, 0.427, 0.5848], ["Sc", 0.1621, 0.0654, 0.5446], ["Sc", 0.9306, 0.9375, 0.6944], ["Si", 0.9006, 0.8962, 0.5167], ["Sc", 0.6348, 0.1227, 0.8408], ["Si", 0.2646, 0.7809, 0.8349], ["Sc", 0.4983, 0.6391, 0.68], ["O", 0.4696, 0.2182, 0.623], ["O", 0.7327, 0.5189, 0.8563], ["O", 0.538, 0.4836, 0.7227], ["O", 0.095, 0.9861, 0.6809], ["Sc", 0.5624, 0.6724, 0.5368], ["O", 0.1441, 0.7909, 0.8062], ["O", 0.0344, 0.7169, 0.9552], ["Sc", 0.3679, 0.0003, 0.8583], ["Si", 0.1566, 0.1139, 0.9249], ["O", 0.6691, 0.1503, 0.5678]]}, "definitions": "The barrier for holes is the channel's valence edge less the insulator's, and that for electrons is the insulator's conduction edge less the channel's. By our own rule, the glass's valence edge passes over one filled level for every 20 anions, which in oxides usually puts it 0.2 to 0.7 eV under the highest, and with nitrogen can put it further. Its conduction edge passes over up to as many empty levels that are spread over fewer than ten atoms.", "run_times": ["r²SCAN and HSE06 on the channel's crystal in our DFT code (8 atoms): 44 s on 16 vCPUs (Intel Xeon).", "melt, quench and vibrations of the glass with PET-MAD, 6 runs (104 atoms): 2,207 to 3,698 s each on 4 vCPUs (AMD EPYC).", "r²SCAN relaxation of the glass in our DFT code, 6 runs (104 atoms): 106 to 353 s each on 16 vCPUs (AMD EPYC, Intel Xeon).", "levels of the glass in our DFT code, once with HSE06 and twice with dielectric-dependent PBE0, 6 runs (104 atoms): 241 to 476 s each on 16 vCPUs (AMD EPYC, Intel Xeon).", "melt and quench of the insulator on the channel with PET-MAD, 10 runs (234 atoms): 721 to 1,499 s each on 16 vCPUs (AMD EPYC, Intel Xeon).", "r²SCAN relaxation of the stack in our DFT code, 10 runs (234 atoms): 256 to 533 s each on 16 vCPUs (AMD EPYC, Intel Xeon)."]}